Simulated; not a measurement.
{"formula": "V2O3F", "space_group": "Amm2", "property": "electric field gradients and quadrupole couplings", "method": {"name": "r²SCAN+U (U = 1 eV on V)", "program": "dft", "known_error": "In our tests on 74 crystals, none a known magnet or with a U, 83 quadrupole couplings lay typically 10% from the measured ones, but small ones can be far off, and in four salts with nearly degenerate d orbitals Fe's Mössbauer splittings were mostly 1.6 to 3 times too large."}, "notes": ["The gradients are for atoms at rest. Vzz is the tensor's principal value of largest size. A coupling is the size of eQVzz/h, for the isotope's tabulated quadrupole moment Q (Stone, IAEA, INDC(NDS)-0833, 2021). A site's number counts its element's sites in the structure's order.", "The gradients are those of the magnetic state, whose order, uneven filling of the orbitals or slight distortion can give a site a gradient or an asymmetry that the structure's symmetry forbids. Where it makes a site's atoms differ, the largest is given. An NQR line leaves out the hyperfine field of that order, which would split it.", "The remaining notes are on the crystal's structure and ground state.", "In our tests on oxides, the gap in r²SCAN with a U missed measured ones by 0.5 eV on average, and was about as often too wide as too narrow.", "r²SCAN+U can choose the wrong magnetic order, or give one to a crystal that really has none."], "caution": "Some of these results are doubtful; see the notes after them.", "values": {"sites": {"V1": {"Vzz_1e21_V_per_m2": 12.4, "asymmetry": 0.12, "Vzz_axis": "along c (towards a neighbouring O)", "isotope": "51V", "quadrupole_coupling_size_MHz": 15.6, "highest_NQR_line_MHz": 3.34}, "V2": {"Vzz_1e21_V_per_m2": 7.5, "asymmetry": 0.26, "Vzz_axis": "along c", "isotope": "51V", "quadrupole_coupling_size_MHz": 9.43, "highest_NQR_line_MHz": 2.01}, "V3": {"Vzz_1e21_V_per_m2": 8.84, "asymmetry": 0.45, "Vzz_axis": "at 90° to its shortest bond (to O)", "isotope": "51V", "quadrupole_coupling_size_MHz": 11.1, "highest_NQR_line_MHz": 2.33}, "V4": {"Vzz_1e21_V_per_m2": 12.6, "asymmetry": 0.12, "Vzz_axis": "along c (towards a neighbouring O)", "isotope": "51V", "quadrupole_coupling_size_MHz": 15.8, "highest_NQR_line_MHz": 3.38}, "V5": {"Vzz_1e21_V_per_m2": 7.55, "asymmetry": 0.27, "Vzz_axis": "along c", "isotope": "51V", "quadrupole_coupling_size_MHz": 9.5, "highest_NQR_line_MHz": 2.02}, "V6": {"Vzz_1e21_V_per_m2": 12.7, "asymmetry": 0.12, "Vzz_axis": "along c (towards a neighbouring O)", "isotope": "51V", "quadrupole_coupling_size_MHz": 16.0, "highest_NQR_line_MHz": 3.41}, "O1": {"Vzz_1e21_V_per_m2": -2.48, "asymmetry": 0.97, "isotope": "17O", "quadrupole_coupling_size_MHz": 1.54, "highest_NQR_line_MHz": 0.409}, "O2": {"Vzz_1e21_V_per_m2": 2.53, "asymmetry": 1.0, "isotope": "17O", "quadrupole_coupling_size_MHz": 1.57, "highest_NQR_line_MHz": 0.415}, "O3": {"Vzz_1e21_V_per_m2": 2.56, "asymmetry": 0.94, "isotope": "17O", "quadrupole_coupling_size_MHz": 1.58, "highest_NQR_line_MHz": 0.423}, "O4": {"Vzz_1e21_V_per_m2": -1.49, "asymmetry": 0.35, "isotope": "17O", "quadrupole_coupling_size_MHz": 0.922, "highest_NQR_line_MHz": 0.27}, "O5": {"Vzz_1e21_V_per_m2": -1.64, "asymmetry": 0.33, "isotope": "17O", "quadrupole_coupling_size_MHz": 1.01, "highest_NQR_line_MHz": 0.298}, "O6": {"Vzz_1e21_V_per_m2": -1.55, "asymmetry": 0.38, "isotope": "17O", "quadrupole_coupling_size_MHz": 0.957, "highest_NQR_line_MHz": 0.279}, "F1": {"Vzz_1e21_V_per_m2": -7.5, "asymmetry": 0.25}, "F2": {"Vzz_1e21_V_per_m2": -7.64, "asymmetry": 0.4}, "F3": {"Vzz_1e21_V_per_m2": -7.75, "asymmetry": 0.49}}}, "structure": {"cell": {"a": 14.87, "b": 6.286, "c": 6.759}, "sites": [["V", "2a", 0, 0, 0], ["V", "2b", 0.5, 0, 0.4555], ["V", "4c", 0.1004, 0, 0.4505], ["V", "4c", 0.1997, 0, 0.9047], ["V", "4c", 0.3004, 0, 0.4555], ["V", "4c", 0.3999, 0, 0.9079], ["O", "2a", 0, 0, 0.2557], ["O", "4c", 0.2008, 0, 0.647], ["O", "4c", 0.4002, 0, 0.648], ["O", "4e", 0.5, 0.194, 0.9498], ["O", "8f", 0.0998, 0.1937, 0.9515], ["O", "8f", 0.2996, 0.194, 0.9492], ["F", "2a", 0, 0, 0.6481], ["F", "4c", 0.1994, 0, 0.252], ["F", "4c", 0.3999, 0, 0.2508]], "relaxed_in": "r²SCAN+U (U = 1 eV on V)", "starting_structure": "a calculated one from the Materials Project"}, "ground_state": {"method": "r²SCAN+U", "program": "dft", "energy_above_hull_meV_per_atom": 3, "magnetic_order": "ferromagnetic"}, "notes_on_the_results": {"notes": ["By Löwdin's projections, V1's d orbitals hold 3.17 electrons, and dxy + dx²−y² − (dxz + dyz)/2 − dz² is +0.54, with z along the axis of Vzz; V4's d orbitals hold 3.17 electrons, and dxy + dx²−y² − (dxz + dyz)/2 − dz² is +0.55, with z along the axis of Vzz; V6's d orbitals hold 3.16 electrons, and dxy + dx²−y² − (dxz + dyz)/2 − dz² is +0.55, with z along the axis of Vzz. These counts move charge from anions to cations, so they compare only between sites with like neighbours, and to about 0.03 electron. A positive imbalance makes Vzz more positive, but uneven p orbitals, which aren't counted, often outweigh it.", "Where the asymmetry is near 1, Vzz's sign and axis say little.", "The remaining notes are on the crystal's structure and ground state.", "The electrons with a U may settle in several states, and this is the lowest that a search found in this cell."]}, "run_times": {"this_property": ["r²SCAN+U single point with electric field gradients (30 atoms, 128 k-points, spin-polarised): 59 s on 16 vCPUs (AMD EPYC).", "r²SCAN+U single point (30 atoms, 128 k-points, spin-polarised): 69 s on 16 vCPUs (AMD EPYC).", "Together these used 34 vCPU-minutes."]}}